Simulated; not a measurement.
{"formula": "SiO2", "space_group": "P4_12_12", "property": "elastic stiffness", "method": {"name": "r²SCAN, from the stresses under strains of about 1% with the atoms relaxed, at 0 K", "program": "dft", "known_error": "In our tests of r²SCAN on semiconductors and insulators without moments, the bulk modulus was typically 6% from the measured one (167 crystals), and the shear modulus 4%, mostly too high (57)."}, "notes": ["The constants are the independent ones, in Voigt's notation, with x along a and y in the plane of a and b.", "The first three moduli are a polycrystal's, as Hill's means of Reuss's and Voigt's bounds, and they give the sound speeds and the Debye temperature. The hydrostatic bulk modulus is a single crystal's, in the limit of zero pressure. The minimum conductivity is Cahill's estimate of what vibrations alone would carry in the same solid fully disordered, at high temperature, and isn't the crystal's.", "An elastically stable crystal can still have unstable vibrations.", "The remaining notes are on the crystal's structure and ground state.", "A real form can lie above another if it is made at high pressure or temperature. DFT can also misrank two forms, as r²SCAN puts rutile above anatase, and hcp Co above bcc.", "The gap in r²SCAN is typically 20 to 30% too narrow, by our tests."], "caution": "The crystal's structure or ground state is in some doubt; see the notes after the results.", "values": {"bulk_modulus_GPa": 14.9, "shear_modulus_GPa": 42.7, "young_modulus_GPa": 65.4, "poisson_ratio": -0.23, "elastically_stable": true, "elastic_constants_GPa": {"C11": 58.5, "C12": 4.3, "C13": -8.8, "C33": 46.8, "C44": 75.3, "C66": 27.9}, "density_g_per_cm3": 2.32, "hydrostatic_bulk_modulus_GPa": 14.5, "bulk_modulus_bounds_GPa": [14.5, 15.2], "shear_modulus_bounds_GPa": [37.8, 47.5], "universal_anisotropy_index": 1.3, "bulk_over_shear_modulus": 0.35, "young_moduli_along_x_y_z_GPa": [56.7, 56.7, 44.3], "linear_compressibilities_along_x_y_z_per_TPa": [20.0, 20.0, 28.9], "longitudinal_sound_speed_km_per_s": 5.56, "transverse_sound_speed_km_per_s": 4.29, "mean_sound_speed_km_per_s": 4.58, "debye_temperature_K": 561, "minimum_lattice_thermal_conductivity_W_per_m_K": 1.3}, "measured": ["The measured bulk modulus is 11.5 ± 0.7 GPa, by x-ray diffraction under pressure, on a single crystal (Downs and Palmer, American Mineralogist, 1994).", "Another published value of the bulk modulus is 16.4 GPa, a Voigt–Reuss–Hill average, at room temperature, from elastic constants by Brillouin scattering, on a single crystal (assessed by Pabst and Gregorová, Ceramics – Silikáty, 2013).", "The measured isotropic shear modulus is 39.1 GPa, a Voigt–Reuss–Hill average, at room temperature, from elastic constants by Brillouin scattering, on a single crystal (assessed by Pabst and Gregorová, Ceramics – Silikáty, 2013).", "The measured isotropic Young's modulus is 65.2 GPa, a Voigt–Reuss–Hill average, at room temperature, from elastic constants by Brillouin scattering, on a single crystal (assessed by Pabst and Gregorová, Ceramics – Silikáty, 2013).", "The measured isotropic Poisson's ratio is −0.164, a Voigt–Reuss–Hill average, at room temperature, from elastic constants by Brillouin scattering, on a single crystal (assessed by Pabst and Gregorová, Ceramics – Silikáty, 2013).", "The measured elastic constants are C₁₁ = 59.4 GPa, C₁₂ = 3.8 GPa, C₁₃ = −4.4 GPa, C₃₃ = 42.4 GPa, C₄₄ = 67.2 GPa and C₆₆ = 25.7 GPa, at room temperature, by Brillouin scattering, on a single crystal (quoted by Pabst and Gregorová, Ceramics – Silikáty, 2013).", "A bulk modulus that is fitted to volumes under pressure depends on how fast the fit lets it rise with pressure, and can be off by several per cent. At room temperature it also tends to lie below its value at 0 K.", "Crystals usually soften as they warm, so a modulus that is measured at room temperature tends to lie below the true one at 0 K.", "Measured: C13 -4.4 GPa (single crystal, Brillouin scattering).", "Measured: C13 -4.4 GPa (Brillouin scattering).", "Measured: Debye temperature 475 K (α-cristobalite, calorimetric, low-temperature limit, approximate).", "Measured: Poisson's ratio -0.16 (α-cristobalite, average over directions).", "Measured: Poisson's ratio -0.166 (α-cristobalite, 298 K, isotropic aggregate average from single-crystal elastic constants).", "Measured: Young's modulus 65 GPa (low cristobalite, 296 K).", "Measured: Young's modulus 65.17 GPa (α-cristobalite, 298 K, isotropic aggregate average from single-crystal elastic constants).", "Measured: Young's modulus 65.2 GPa (low cristobalite).", "Measured: density 2.26 g/cm³ (cristobalite, X-ray density, phase in fly ash sintered at 1200 C, X-ray diffraction).", "Measured on SiO2 (amorphous): longitudinal speed of sound 5.9 km/s.", "Measured on SiO2 (quartz, P3221): longitudinal speed of sound 5760 m/s.", "Measured on SiO2 (amorphous): longitudinal speed of sound 5950 m/s (approximate, in silica optical fiber).", "Measured on SiO2 (C2/c): mean speed of sound 5.042 km/s (measured elastic constants).", "Measured on SiO2 (amorphous): transverse speed of sound 3765 m/s (293 K, fused quartz).", "Measured on SiO2 (amorphous, fused silica): transverse speed of sound 3800 m/s (298 K, approximate typical value).", "Measured on SiO2 (amorphous): transverse speed of sound 3764 m/s (293 K, fused silica)."], "structure": {"cell": {"a": 4.982, "c": 6.921}, "sites": [["Si", "4a", 0.1979, 0.1979, 0], ["O", "8b", 0.1086, 0.7617, 0.4311]], "relaxed_in": "r²SCAN", "starting_structure": "a calculated one from the Materials Project"}, "ground_state": {"method": "r²SCAN", "program": "dft", "energy_above_hull_meV_per_atom": 7, "magnetic_order": "none"}, "notes_on_the_results": {"notes": ["The remaining notes are on the crystal's structure and ground state.", "The crystal's relaxation began in space group P2_12_12_1 with 24 atoms in the primitive cell, and ended within 0.03 Å of the higher symmetry of space group P4_12_12.", "The crystal lies 7 meV per atom above another structure of this formula, a measured one (COD 9005017) in space group P3_221."]}, "run_times": {"this_property": ["r²SCAN relaxation in a fixed cell for the elastic constants, 2 runs (12 atoms, 96 k-points, 5 steps): 11 to 12 s each on 16 vCPUs (AMD EPYC).", "r²SCAN relaxation in a fixed cell for the elastic constants, 3 runs (12 atoms, 96 k-points): from 9 s (1 step) to 25 s (7 steps) on 4 vCPUs (AMD EPYC), summing to 55 s.", "Together these used 9.8 vCPU-minutes."]}}